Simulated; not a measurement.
{"formula": "CoP3", "space_group": "Im-3", "property": "the paramagnet's gap, local moments and mass enhancement, from its d electrons' repulsion", "method": {"name": "DFT+DMFT, starting from the crystal as relaxed in r²SCAN", "program": "w2dynamics 1.1.5; Quantum ESPRESSO 7.5; TRIQS 4.0.2", "settings": {"double_counting": "fixed", "bands": "pbesol", "kelvin": 600, "anion_u": true}, "run_in": "PBEsol+DMFT at 600 K with a fixed double counting", "by_quantity": ["band gap: PBEsol+DMFT at 600 K with a fixed double counting, paramagnetic"], "in_general": "Dynamical mean-field theory solves open d shells' density–density repulsion by quantum Monte Carlo, without magnetic order, spin–orbit coupling or correlations between atoms. It starts from DFT, with a fixed U lowering anions' p levels. U is from linear response (±0.5 eV), and J 70% of the atom's. Gaps are mostly within 1 eV of measurement (Fe₂O₃'s is nearly doubled), γ within about threefold. Some Mott insulators stay metallic. This calculation starts from PBEsol's bands. In our tests its gaps on r²SCAN's and PBEsol's bands differed by up to about 0.8 eV, either way. On r²SCAN's its γ was lower in 9 of 10 metals, typically by 15%, and so further below measurement in 8. On r²SCAN's bands over a third of the high-spin oxides of Mn, Fe and Co didn't settle, and so got no values. On PBEsol's, the fluoride MnF₂'s gap is 2 to 4 eV too narrow. Quantum ESPRESSO gives the bands and U. TRIQS gives the orbitals and lattice sums, and w2dynamics the Monte Carlo, which TRIQS repeats. Our own scripts run the loop, fit the self-energy, and derive gaps, masses and γ.", "caveats": ["Hund's coupling, the double counting and the use of a U on anions were chosen here to suit measured gaps, masses and heat capacities, perhaps including this crystal's."]}, "notes": ["DFT+DMFT of the paramagnet at 600 K, by w2dynamics and TRIQS on Quantum ESPRESSO's PBEsol bands without spin. The p levels are lowered by a fixed U, from linear response in other compounds: 2 eV on P. The d shells have U from linear response and J at 70% of the free atom's: 8.2 and 0.88 eV for Co. The double counting is fixed at the bands' own d counts, which holds the shells near those, in place of the density's feedback."], "caution": "Some of these results are doubtful; see the notes after them.", "structure": {"cell": {"a": 7.69}, "sites": [["Co", "8c", 0.25, 0.25, 0.25], ["P", "24g", 0, 0.1455, 0.3479]], "relaxed_in": "r²SCAN", "starting_structure": "a measured one from the Crystallography Open Database"}, "values": {"paramagnet's_state_by_DMFT_(insulator_semimetal_bad_metal_damped_metal_or_Fermi_liquid)": "semimetal", "paramagnet's_gap_by_DMFT_in_eV": 0, "magnetic_ions'_share_of_the_states_at_the_poorer_edge_of_the_gap_by_DMFT_taken_as_0_if_there_is_no_gap_or_a_wide_band_sets_it_in_%": 0, "mass_enhancement_by_DMFT": null, "electronic_heat_capacity_coefficient_γ_by_DMFT_per_formula_unit_in_mJ/(mol_K²)": null, "paramagnet's_largest_lasting_local_moment_along_one_axis_by_DMFT_in_μB": 0, "largest_instantaneous_local_moment_along_one_axis_by_DMFT_in_μB": 1.3}, "notes_on_the_results": {"notes": ["The paramagnet has no gap. Within a few kT of the Fermi level it has 0.04 states per eV per atom, against 0.04 in the bands. That is a semimetal, or a gap too narrow to survive at 600 K, so no mass is given. A gap under 0.2 eV counts as none here.", "Co's d shell holds 8.06 electrons with its share of the bonds (8.01 in the bands), and that number fluctuates by ±0.79. Electrons in each orbital, lowest level first: t₂g 1.83 × 2; t₂g 1.81; eg 1.30 × 2.", "Co's moment is 1.30 μB at any instant, as a root mean square along one axis, and 0.00 μB of that lasts rather than being screened. Independent electrons with these occupations would have 1.18 μB at any instant. Its d states peak at about −1.9 and +0.8 eV from the Fermi level. Peaks that lie over 1 eV away are rough, and may merge. A broad band may give none, though it holds many states. A lasting moment is the square root of the spin's correlation over an imaginary time of ħ/2kT. In a Fermi liquid it shrinks on cooling, and under about 0.15 μB it can't be told from zero."], "on_the_method": {"caveats": ["The paramagnet has no gap. Within a few kT of the Fermi level it has 0.04 states per eV per atom, against 0.04 in the bands. That is a semimetal, or a gap too narrow to survive at 600 K, so no mass is given."]}}, "run_times": {"this_calculation": ["Quantum ESPRESSO, DFPT@PBEsol linear-response Hubbard U with its ground state (16 atoms, 1 perturbed atom, coarse k- and q-meshes): 63 s on 16 vCPUs (AMD EPYC)."]}}